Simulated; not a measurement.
{"formula": "TbFeO3", "space_group": "Pnma", "property": "relaxed structure and ground state", "method": {"name": "BLYP", "program": "our DFT code", "in_general": "The crystal is relaxed with density functional theory in our DFT code, a plane-wave PAW code, using BLYP, a GGA functional, with spin. DFT starts from a learned potential's guess (PET-MAD or PET-OMat) where that lies near the starting structure, and from the starting structure too where the guess goes far. A few collinear magnetic orders are tried wherever a moment survives, and the relaxation keeps the starting symmetry unless such an order lowers it. All this is at 0 K, for perfectly ordered crystals, without zero-point energy, spin–orbit coupling, a Hubbard U or long-range dispersion forces.", "caveats": ["Holding 4f in the core can leave false steps in formation energy against La and Lu, which keep it in the valence. We haven't measured them in BLYP. A frozen 4f shell overstates the lanthanides' contraction. In our r²SCAN tests against measured cells, insulators' volumes were typically 2% too large with Pr or Nd and 1 to 2% too small with Dy to Tm, against 0.5% too large with Y, La or Lu.", "Our PAW files hold the 4f electrons of Tb in the core, as those of a trivalent ion, so its 4f moments and levels are left out unless a method treats that shell by name."]}, "notes": ["Tb is calculated as trivalent, with its 4f electrons held in the core, so their moment and levels are left out. Its PAW file is pslibrary's, regenerated by Quantum ESPRESSO 7.5's atomic code with an added f projector that was set by agreement with VASP.", "Holding 4f in the core can leave false steps in formation energy against La and Lu, which keep it in the valence. We haven't measured them in BLYP. A frozen 4f shell overstates the lanthanides' contraction. In our r²SCAN tests against measured cells, insulators' volumes were typically 2% too large with Pr or Nd and 1 to 2% too small with Dy to Tm, against 0.5% too large with Y, La or Lu."], "structure": {"cell": {"a": 5.731, "b": 7.746, "c": 5.369}, "sites": [["Tb", "4c", 0.0716, 0.25, 0.4805], ["Fe", "4a", 0, 0, 0], ["O", "4c", 0.4598, 0.25, 0.6129], ["O", "8d", 0.1936, 0.5578, 0.6955]], "relaxed_in": "BLYP", "starting_structure": "a measured one from the Crystallography Open Database", "before_relaxation": {"space_group": "Pnma", "cell": {"a": 5.602, "b": 7.635, "c": 5.326}, "sites": [["Tb", "4c", 0.066, 0.25, 0.4815], ["Fe", "4a", 0, 0, 0], ["O", "4c", 0.458, 0.25, 0.61], ["O", "8d", 0.194, 0.553, 0.692]]}}, "values": {"volume_Å3_per_atom": 11.92, "density_g_per_cm3": 7.32, "formation_energy_eV_per_atom": -2.525, "band_gap_eV": 0.54, "least_direct_gap_eV": 0.54, "magnetic_order_without_4f_moments": "antiferromagnetic", "net_spin_moment_without_4f_moments_μB_per_formula_unit": 0.0, "largest_atomic_spin_moment_without_4f_moments_μB": 3.54}, "measured": ["Measured at an unlisted temperature: a = 5.602 Å, b = 7.635 Å and c = 5.326 Å (Bertaut et al., Solid State Communications, 1967; COD 1008091). The relaxed volume is 4.6% larger. In the measured cell, the relaxed fractional coordinates put every atom within 0.05 Å of its measured place."], "notes_on_the_results": {"notes": ["Relaxed TbFeO₃: space group Pnma, 20 atoms in the primitive cell, 11.92 Å³ per atom, 7.32 g/cm³", "Neighbours: Tb has 8 O at 2.27 to 2.74 Å [1 more O at 3.25 Å]. Fe has 6 O (2 at 2.03, 2 at 2.04 and 2 at 2.09 Å) [FeO₆ octahedron]. O1 has 2 Fe at 2.04 Å (143° apart) and 2 Tb at 2.27 and 2.34 Å. O2 has 2 Fe at 2.03 and 2.09 Å (145° apart) and 3 Tb (1 at 2.33, 1 at 2.52 and 1 at 2.74 Å). The shortest Tb–Fe distance is 3.13 Å, Tb–Tb 3.79 Å and Fe–Fe 3.87 Å.", "Formation energy: −2.525 eV per atom, from hcp Tb (space group P6_3/mmc), ferromagnetic bcc Fe (space group Im-3m) and O₂ molecules.", "Magnetism: antiferromagnetic, with no net moment. Spins are opposed in all of the Fe–Fe pairs at 3.87 Å and in all at 3.93 Å. The spins form alternating (110) layers, 2.3 Å apart. The pairs that O bridges at over 140° are Fe–O–Fe at 3.87 Å (143°) and 3.93 Å (145°), all opposed. The moments within atomic spheres, whose radii are about 0.4 of each atom's shortest bond and so grow with it, are Fe ±3.54 μB. Tb's 4f moment is left out, since its 4f electrons are held in the core.", "This is the lowest state found from 30 collinear starts. On one structure close to the final one, rougher runs with fewer k-points give the states these energies in meV per Fe, by the share of Fe–Fe pairs that are opposed: this order (all at 3.87 Å and all at 3.93 Å), −229; none at 3.87 Å and all at 3.93 Å, −139; half at 3.87 Å and half at 3.93 Å, −85; none at 3.87 Å and half at 3.93 Å, −66; parallel, 0. With each relaxed and with the full k-points, this state lies 161 meV per Fe below parallel spins. The list leaves out further states, from −51 up. In the list, the states at −139, −66 and 0 are metals.", "Band gap (BLYP): 0.54 eV, direct, at the zone-boundary point k = (0, 0.5, 0.5). Here k is in the reciprocal axes of the conventional cell."]}, "run_times": {"this_calculation": ["The learned potential PET-OMat, first guess at the structure, which DFT may not use (20 atoms): 7 s on 4 vCPUs (AMD EPYC).", "Our DFT code, BLYP single point, 23 runs: from 6 s (20 atoms, 72 k-points, light settings) to 1.7 min (40 atoms, 36 k-points, spin-polarised, light settings) on 4 vCPUs, summing to 13 min.", "Our DFT code, BLYP single point, 18 runs (spin-polarised): from 8 s (20 atoms, 72 k-points, light settings) to 35 s (40 atoms, 45 k-points, light settings) on 16 vCPUs, summing to 5.9 min.", "Our DFT code, BLYP relaxation, 7 runs (spin-polarised): from 87 s (20 atoms, 160 k-points, 8 steps) to 7.4 min (40 atoms, 80 k-points, 10 steps) on 16 vCPUs, summing to 24 min.", "Our DFT code, BLYP single point with band energies, 2 runs (20 atoms, 180 k-points, spin-polarised): 21 s (bands at 29 k-points) and 31 s (bands at 166 k-points) on 16 vCPUs (AMD EPYC).", "Together these used 9.1 vCPU-hours."]}}